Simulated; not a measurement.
{"formula": "Y2Au3Ga4Al", "space_group": "P-4m2", "property": "electric field gradients and quadrupole couplings", "method": {"name": "r²SCAN", "program": "dft", "known_error": "These runs use's own PAW data, which differ from the ground state's."}, "notes": ["The gradients are for atoms at rest. Vzz is the tensor's principal value of largest size. A coupling is the size of eQVzz/h, for the isotope's tabulated quadrupole moment Q (Stone, IAEA, INDC(NDS)-0833, 2021). A site's number counts its element's sites in the structure's order.", "Spin–orbit coupling is left out, which can move the gradients at and beside Au. In our tests it moved some heavy elements' by next to nothing, and Bi's in Bi₂Se₃ by over half."], "caution": "Some of these results are doubtful; see the notes after them.", "values": {"sites": {"Y": {"Vzz_1e21_V_per_m2": 5.23, "asymmetry": 0.14}, "Au1": {"Vzz_1e21_V_per_m2": -8.82, "asymmetry": 0.0, "Vzz_axis": "along c", "isotope": "197Au", "quadrupole_coupling_size_MHz": 117, "highest_NQR_line_MHz": 58.3}, "Au2": {"Vzz_1e21_V_per_m2": -9.71, "asymmetry": 0.03, "Vzz_axis": "along c (towards a neighbouring Ga)", "isotope": "197Au", "quadrupole_coupling_size_MHz": 128, "highest_NQR_line_MHz": 64.2}, "Ga1": {"Vzz_1e21_V_per_m2": -3.23, "asymmetry": 0.0, "isotope": "69Ga", "quadrupole_coupling_size_MHz": 13.4, "highest_NQR_line_MHz": 6.68}, "Ga2": {"Vzz_1e21_V_per_m2": -2.97, "asymmetry": 0.0, "isotope": "69Ga", "quadrupole_coupling_size_MHz": 12.3, "highest_NQR_line_MHz": 6.14}, "Ga3": {"Vzz_1e21_V_per_m2": -1.55, "asymmetry": 0.89, "isotope": "69Ga", "quadrupole_coupling_size_MHz": 6.4, "highest_NQR_line_MHz": 3.6}, "Al": {"Vzz_1e21_V_per_m2": -1.54, "asymmetry": 0.0, "isotope": "27Al", "quadrupole_coupling_size_MHz": 5.46, "highest_NQR_line_MHz": 1.64}}}, "structure": {"cell": {"a": 4.109, "c": 11.366}, "sites": [["Y", "2g", 0, 0.5, 0.2434], ["Au", "1a", 0, 0, 0], ["Au", "2g", 0, 0.5, 0.6417], ["Ga", "1c", 0.5, 0.5, 0.5], ["Ga", "1d", 0, 0, 0.5], ["Ga", "2g", 0, 0.5, 0.8589], ["Al", "1b", 0.5, 0.5, 0]], "relaxed_in": "r²SCAN", "starting_structure": "a calculated one from the Alexandria database"}, "ground_state": {"method": "r²SCAN", "program": "dft", "energy_above_hull_meV_per_atom": 10, "magnetic_order": "none"}, "notes_on_the_results": {"notes": ["At Au2, a coarser mesh of k-points changes the gradient by 6%.", "By Löwdin's projections in the DFT code, Au1's d orbitals hold 9.54 electrons, and dxy + dx²−y² − (dxz + dyz)/2 − dz² is +0.02, with z along the axis of Vzz; Au2's d orbitals hold 9.53 electrons, and dxy + dx²−y² − (dxz + dyz)/2 − dz² is +0.02, with z along the axis of Vzz. These counts move charge from anions to cations, so they compare only between sites with like neighbours, and to about 0.03 electron. A positive imbalance makes Vzz more positive, but uneven p orbitals, which aren't counted, often outweigh it.", "The gradient at Au1 and Au2 is less sure than the known error says. Those of linear gold(I) were 11 to 38% too small, and those of square-planar gold(III) up to 1.9 mm/s off, most of all where the measured one is near zero.", "At Y, Ga1, Ga2, Ga3 and Al, a coarser mesh of k-points may change the gradient by up to a quarter, or by 0.04 × 10²¹ V/m² where it is small.", "Where the asymmetry is near 1, Vzz's sign and axis say little."]}, "run_times": {"this_property": ["r²SCAN single point with electric field gradients (10 atoms, 1,960 k-points): 67 s on 4 vCPUs (Intel Xeon).", "r²SCAN single point with electric field gradients on a coarser k-mesh as a check (10 atoms, 968 k-points): 38 s on 4 vCPUs (Intel Xeon).", "r²SCAN single point (10 atoms, 432 k-points): 36 s on 4 vCPUs (AMD EPYC).", "Together these used 9.4 vCPU-minutes."]}}